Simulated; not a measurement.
{"formula": "Hf6CoCu", "space_group": "I4/mmm", "property": "magnetic moments under pressure", "method": {"name": "r²SCAN, from cells of slightly less and more volume with the shape and atoms relaxed, at 0 K", "program": "dft", "known_error": "In our tests of r²SCAN on three strongly magnetic metals, the net moment's fall with pressure was within 12% of the measured one in two of them, but three times too small in YFe₂, and in 29 crystals whose d ln m/d ln V was 1 or more, another meta-GGA found no magnetic order in half, and typically differed by a factor of two in the rest."}, "notes": ["The values leave out spin–orbit coupling.", "The remaining notes are on the crystal's structure and ground state.", "r²SCAN puts the magnetic metals Cr, Fe and Co too low in energy beside many of their compounds, so one that has been made can seem unstable, most of all where that element is among its competing phases.", "r²SCAN can give a metal moments that are too large, or that the real one lacks, and can choose the wrong order."], "structure": {"cell": {"a": 4.476, "c": 15.344}, "sites": [["Hf", "4e", 0, 0, 0.2498], ["Hf", "8g", 0, 0.5, 0.1081], ["Co", "2a", 0, 0, 0], ["Cu", "2b", 0, 0, 0.5]], "relaxed_in": "r²SCAN", "starting_structure": "a calculated one from the Alexandria database"}, "values": {"log_moment_slope_with_log_volume": 1.48, "hydrostatic_bulk_modulus_GPa": 119}, "ground_state": {"method": "r²SCAN", "program": "dft", "energy_above_hull_meV_per_atom": 51, "magnetic_order": "antiferromagnetic"}, "notes_on_the_results": {"notes": ["With 2% less and more volume (steps of 0.02 in ln V), and the shape and atoms relaxed, in the same magnetic order, the pressure changes by +2.47 and −2.30 GPa, which is a bulk modulus of 119 GPa. Each 1% of volume changes a by 0.30% and c by 0.39%.", "The integral of the spin density's size, which is 0.28 μB per atom, changes by −2.89% when squeezed and by +3.02% when stretched, so d ln m/d ln V is 1.48."]}, "run_times": {"this_property": ["r²SCAN relaxation in a fixed cell, 5 runs (16 atoms, 288 k-points, spin-polarised): from 69 s (1 step) to 2.1 min (3 steps) on 16 vCPUs (Intel Xeon), summing to 8.2 min."]}}